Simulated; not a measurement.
{"material": "amorphous Zr₅₁Si₂₈Ti₁₆P₅", "nominal_atomic_percent": {"P": 5.0, "Si": 28.0, "Ti": 16.0, "Zr": 51.0}, "how_its_cells_were_made": "The learned potential PET-MAD-S 1.6 cooled 6 melts of about 100 atoms (starting temperature 2500 to 2900 K) at 27 to 32 K/ps, with its pressure corrected to DFT's, to 45% of their starting temperature, and then to 300 K in a few ps. VASP, in r²SCAN at one k-point, without spin, then relaxed each glass's atoms and volume at 0 K. So fast a quench leaves more disorder than a real glass has, and the composition may really crystallise or unmix.", "cell": "Number 6 of 6. One cell's values scatter about the glass's.", "atoms_in_the_cell": {"P": 6, "Si": 28, "Ti": 16, "Zr": 51}, "structure": {"method": "A learned potential's quench, relaxed in r²SCAN by VASP.", "cubic_cell_side_angstrom": 12.42, "positions_angstrom": {"P": [[7.61, 4.89, 8.11], [9.82, 8.37, 9.46], [2.73, 0.53, 3.04], [1.96, 2.93, 5.98], [11.18, 9.83, 3.17], [10.37, 11.7, 10.76]], "Si": [[7.17, 8.07, 12.35], [4.97, 3.99, 0.02], [6.31, 2.79, 3.77], [4.88, 8.65, 1.17], [1.55, 1.86, 11.35], [1.39, 6.88, 7.09], [11.73, 3.97, 7.89], [4.93, 7.59, 9.27], [6.42, 11.75, 10.94], [7.84, 6.55, 5.01], [0.14, 6.68, 11.7], [8.63, 2.65, 11.73], [3.83, 10.19, 8.64], [11.55, 7.52, 6.34], [0.01, 12.17, 7.33], [0.84, 10.33, 0.36], [2.07, 10.03, 5.45], [2.25, 9.73, 10.88], [10.88, 3.44, 4.14], [5.93, 1.34, 5.78], [0.27, 3.06, 0.79], [5.44, 0.33, 0.46], [10.22, 12.42, 6.19], [8.62, 0.13, 2.48], [2.22, 5.83, 3.03], [9.51, 6.55, 1.67], [2.77, 12.26, 8.01], [5.37, 6.74, 4.7]], "Ti": [[8.44, 0.22, 12.32], [11.93, 2.08, 6.02], [1.97, 4.56, 8.0], [11.8, 10.27, 5.57], [3.21, 3.64, 10.42], [10.67, 1.52, 8.32], [3.91, 2.28, 4.43], [11.89, 9.13, 10.9], [6.53, 9.09, 5.22], [9.2, 9.13, 1.49], [9.88, 7.36, 11.69], [0.22, 5.04, 5.5], [1.83, 0.35, 5.54], [0.88, 0.53, 1.08], [11.71, 8.22, 1.31], [5.54, 12.37, 8.6]], "Zr": [[3.78, 8.16, 6.73], [7.52, 5.21, 0.1], [4.43, 11.29, 6.0], [1.16, 1.9, 8.58], [10.86, 11.37, 0.91], [0.9, 7.85, 4.32], [2.22, 4.95, 0.44], [11.16, 1.7, 11.32], [7.62, 11.84, 6.67], [7.61, 6.92, 9.89], [4.09, 2.28, 7.61], [2.23, 7.99, 0.81], [5.01, 9.52, 11.06], [1.26, 10.68, 3.02], [8.48, 9.97, 10.98], [11.38, 0.23, 3.73], [3.52, 0.03, 10.7], [0.38, 4.2, 10.42], [11.6, 6.59, 8.89], [5.08, 4.92, 8.99], [10.28, 2.18, 1.74], [8.94, 10.64, 4.37], [6.2, 4.28, 5.84], [0.5, 11.82, 10.29], [6.83, 10.53, 1.35], [10.47, 10.61, 8.32], [6.03, 2.13, 10.74], [6.51, 9.68, 8.24], [5.65, 0.09, 3.3], [9.01, 8.37, 6.92], [3.88, 8.68, 3.62], [4.84, 6.54, 11.85], [3.44, 11.02, 1.02], [10.15, 7.58, 4.05], [7.52, 2.36, 7.75], [8.66, 1.78, 4.73], [8.46, 4.57, 3.21], [6.97, 2.33, 1.4], [2.3, 6.96, 9.91], [7.0, 7.46, 2.55], [1.21, 2.87, 3.38], [6.41, 6.94, 7.18], [4.83, 4.86, 2.65], [3.2, 5.28, 5.48], [11.92, 5.38, 2.47], [9.5, 3.98, 9.57], [9.66, 4.95, 6.32], [1.1, 9.55, 7.97], [3.5, 2.03, 1.01], [10.55, 4.67, 12.31], [8.41, 0.55, 9.57]]}}, "density": {"method": "The volume that VASP's r²SCAN gave after the learned potential's quench.", "known_error": "Against 31 measured amorphous metals it was 3% high on average, and its root-mean-square error in a change was 9%.", "g_per_cm3": 5.54}, "resistivity": {"method": "Calculated by the Kubo–Greenwood formula, in r²SCAN without spin, by our plane-wave PAW DFT code, at 500 eV on a shifted 3×3×3 mesh. The formula's delta function is broadened to a half-width of 0.1 eV at 1/e of its height. The conductivity is averaged over the axes. The structure is VASP's relaxed one, with no thermal motion, so the temperature enters only by the Fermi function. Spin–orbit coupling, localisation beyond the cell, and a real sample's impurities, voids and surfaces are left out.", "known_error": "It narrowly missed our bar on 93 measured amorphous metals with under 40% of Mn, Fe and Co. It was about 10% low on average, and the root-mean-square error of the logarithm was 26% (32% among films), against 53% for one constant. By a split made afterwards, the 71 that are based on transition metals give 21% against 28%, with 83% of clearly different pairs in the right order, where our bar is 85%. All ten that measure over 300 µΩ cm came out at 0.4 to 0.7 of that. Only one of the 93 held nitrogen, and none was a boride or phosphide of an early transition metal.", "at_300_k_microohm_cm": 201.0, "at_other_broadenings_microohm_cm": {"0.05 eV": 214.0, "0.2 eV": 194.0, "0.4 eV": 192.0}, "notes_on_the_results": {"cautions": ["The ten checked alloys that were calculated at over 200 µΩ cm came out at 0.5 to 1.4 of their measured values, and mostly too low."]}}, "density_of_states": {"method": "Our sums over the same levels, in r²SCAN without spin, by our plane-wave PAW DFT code, each broadened by exp(−x²/s²) with s = 0.15 eV, and counting both spins.", "known_error": "It wasn't checked against measurements. A measured Sommerfeld coefficient is larger than the bare one, by the electrons' coupling to vibrations and spins.", "at_the_fermi_level_per_ev_and_atom": 0.79}, "run_times": ["r²SCAN ground state and Kubo–Greenwood sums in our DFT code (101 atoms): 244 s on 16 vCPUs (AMD EPYC)."]}